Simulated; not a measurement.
{"series": "The ions of WClₙBr2, in the gas", "what_changes": "the number of Cl ligands, n", "about": "These values are gathered from the members' own records, and the series may have further members that aren't given here. A pair of members is compared in the methods that have both. The methods disagree on it if two put it in opposite orders, each by more than any stated margin, and it's otherwise too close to tell if one is within that margin. Signs are counted likewise. A percentage is null where the mean size is within the margin. Agreement between methods doesn't show that they're right.", "quantities": [{"quantity": "the vertical ionisation energy, in eV", "methods_and_checks": ["Single points in PySCF, in a triple-zeta basis with diffuse functions (quadruple zeta for CCSD(T)), on ωB97X-D3(BJ) structures, with a shared spin–orbit shift and, unless the value is vertical, zero-point energy. A member may never have been made. The check that follows covers only the members that are marked as within it. On 24 measured vertical ionisation energies of transition metals' compounds (d⁰ and d¹⁰ halides and oxides, metallocenes and two carbonyls), ωB97M-V is off by a mean of 0.22 eV (2.3%), which passes the limit of 5% that was set beforehand, as do its trends."], "members": [{"member": "WBr2", "ωB97M-V": 8.17, "PBE0-D3(BJ)": 8.08, "r²SCAN-D4": 7.95, "B2GP-PLYP-D3(BJ)": 7.95, "CCSD(T)": 8.01}, {"member": "WClBr2", "ωB97M-V": 8.36, "PBE0-D3(BJ)": 8.23, "r²SCAN-D4": 8.04, "B2GP-PLYP-D3(BJ)": 8.09, "CCSD(T)": 8.2}, {"member": "WCl2Br2", "ωB97M-V": 8.33, "PBE0-D3(BJ)": 8.14, "r²SCAN-D4": 7.97, "B2GP-PLYP-D3(BJ)": 7.92, "CCSD(T)": 8.08}, {"member": "WCl3Br2", "ωB97M-V": 8.8, "PBE0-D3(BJ)": 8.48, "r²SCAN-D4": 8.21, "B2GP-PLYP-D3(BJ)": 8.24, "CCSD(T)": 8.48}], "agreement": {"margin": 0.05, "all methods": {"on_each_member's_sign": {"agree": 4, "disagree": 0}, "on_each_pair's_order": {"agree": 4, "disagree": 0, "too_close_to_tell": 2}}, "PBE0-D3(BJ) against ωB97M-V": {"on_each_member's_sign": {"agree": 4, "disagree": 0}, "on_each_pair's_order": {"agree": 5, "disagree": 0, "too_close_to_tell": 1}, "mean_difference": -0.182, "mean_absolute_difference_as_percent_of_the_mean_size": 2.2, "mean_absolute_difference_in_changes_between_members_as_percent_of_their_mean_size": 39.1}, "r²SCAN-D4 against ωB97M-V": {"on_each_member's_sign": {"agree": 4, "disagree": 0}, "on_each_pair's_order": {"agree": 4, "disagree": 0, "too_close_to_tell": 2}, "mean_difference": -0.373, "mean_absolute_difference_as_percent_of_the_mean_size": 4.4, "mean_absolute_difference_in_changes_between_members_as_percent_of_their_mean_size": 59.9}, "B2GP-PLYP-D3(BJ) against ωB97M-V": {"on_each_member's_sign": {"agree": 4, "disagree": 0}, "on_each_pair's_order": {"agree": 4, "disagree": 0, "too_close_to_tell": 2}, "mean_difference": -0.365, "mean_absolute_difference_as_percent_of_the_mean_size": 4.3, "mean_absolute_difference_in_changes_between_members_as_percent_of_their_mean_size": 60.4}, "CCSD(T) against ωB97M-V": {"on_each_member's_sign": {"agree": 4, "disagree": 0}, "on_each_pair's_order": {"agree": 5, "disagree": 0, "too_close_to_tell": 1}, "mean_difference": -0.223, "mean_absolute_difference_as_percent_of_the_mean_size": 2.6, "mean_absolute_difference_in_changes_between_members_as_percent_of_their_mean_size": 29.7}}}, {"quantity": "the adiabatic ionisation energy, in eV", "methods_and_checks": ["Single points in PySCF, in a triple-zeta basis with diffuse functions (quadruple zeta for CCSD(T)), on ωB97X-D3(BJ) structures, with a shared spin–orbit shift and, unless the value is vertical, zero-point energy. A member may never have been made. Each ion has the lowest form that any start reached. Other isomers weren't searched for, and may lie lower. The check that follows covers only the members that are marked as within it. On 23 measured adiabatic ionisation energies of transition metals' compounds (small oxides, carbonyls, Cp compounds and three monofluorides), ωB97M-V is off by a mean of 0.22 eV (2.9%), which passes the limit of 5% that was set beforehand, as do its trends."], "members": [{"member": "WBr2", "ωB97M-V": 7.94, "PBE0-D3(BJ)": 7.86, "r²SCAN-D4": 7.76, "B2GP-PLYP-D3(BJ)": 7.75, "CCSD(T)": 7.84}, {"member": "WClBr2", "note": "The singlet of WClBr2⁺ lies too close to its triplet to be sure of its spin.", "ωB97M-V": 8.15, "PBE0-D3(BJ)": 8.03, "r²SCAN-D4": 7.87, "B2GP-PLYP-D3(BJ)": 7.91, "CCSD(T)": 8.06}, {"member": "WCl2Br2", "ωB97M-V": 8.11, "PBE0-D3(BJ)": 7.92, "r²SCAN-D4": 7.79, "B2GP-PLYP-D3(BJ)": 7.77, "CCSD(T)": 7.95}, {"member": "WCl3Br2", "ωB97M-V": 8.67, "PBE0-D3(BJ)": 8.36, "r²SCAN-D4": 8.15, "B2GP-PLYP-D3(BJ)": 8.19, "CCSD(T)": 8.44}], "agreement": {"margin": 0.05, "all methods": {"on_each_member's_sign": {"agree": 4, "disagree": 0}, "on_each_pair's_order": {"agree": 4, "disagree": 0, "too_close_to_tell": 2}}, "PBE0-D3(BJ) against ωB97M-V": {"on_each_member's_sign": {"agree": 4, "disagree": 0}, "on_each_pair's_order": {"agree": 5, "disagree": 0, "too_close_to_tell": 1}, "mean_difference": -0.175, "mean_absolute_difference_as_percent_of_the_mean_size": 2.1, "mean_absolute_difference_in_changes_between_members_as_percent_of_their_mean_size": 34.1}, "r²SCAN-D4 against ωB97M-V": {"on_each_member's_sign": {"agree": 4, "disagree": 0}, "on_each_pair's_order": {"agree": 4, "disagree": 0, "too_close_to_tell": 2}, "mean_difference": -0.325, "mean_absolute_difference_as_percent_of_the_mean_size": 4.0, "mean_absolute_difference_in_changes_between_members_as_percent_of_their_mean_size": 47.5}, "B2GP-PLYP-D3(BJ) against ωB97M-V": {"on_each_member's_sign": {"agree": 4, "disagree": 0}, "on_each_pair's_order": {"agree": 4, "disagree": 0, "too_close_to_tell": 2}, "mean_difference": -0.313, "mean_absolute_difference_as_percent_of_the_mean_size": 3.8, "mean_absolute_difference_in_changes_between_members_as_percent_of_their_mean_size": 43.5}, "CCSD(T) against ωB97M-V": {"on_each_member's_sign": {"agree": 4, "disagree": 0}, "on_each_pair's_order": {"agree": 5, "disagree": 0, "too_close_to_tell": 1}, "mean_difference": -0.145, "mean_absolute_difference_as_percent_of_the_mean_size": 1.8, "mean_absolute_difference_in_changes_between_members_as_percent_of_their_mean_size": 21.5}}}, {"quantity": "the adiabatic electron affinity, in eV", "methods_and_checks": ["Single points in PySCF, in a triple-zeta basis with diffuse functions (quadruple zeta for CCSD(T)), on ωB97X-D3(BJ) structures, with a shared spin–orbit shift and, unless the value is vertical, zero-point energy. A member may never have been made. Each ion has the lowest form that any start reached. Other isomers weren't searched for, and may lie lower. The check that follows covers only the members that are marked as within it. On 36 measured adiabatic electron affinities of transition metals' compounds (mostly oxides and carbonyls, with only two halides), ωB97M-V is off by a mean of 0.20 eV (9.8%), which passes the limit of 12% that was set beforehand, as do its trends."], "members": [{"member": "WBr2", "note": "The quartet of WBr2⁻ lies too close to its sextet to be sure of its spin.", "ωB97M-V": 2.0, "PBE0-D3(BJ)": 2.05, "r²SCAN-D4": 2.0, "B2GP-PLYP-D3(BJ)": 1.96, "CCSD(T)": 2.09}, {"member": "WClBr2", "ωB97M-V": 2.04, "PBE0-D3(BJ)": 1.96, "r²SCAN-D4": 1.89, "B2GP-PLYP-D3(BJ)": 1.9, "CCSD(T)": 2.03}, {"member": "WCl2Br2", "ωB97M-V": 2.39, "PBE0-D3(BJ)": 2.2, "r²SCAN-D4": 2.03, "B2GP-PLYP-D3(BJ)": 2.14, "CCSD(T)": 2.33}, {"member": "WCl3Br2", "ωB97M-V": 3.7, "PBE0-D3(BJ)": 3.41, "r²SCAN-D4": 3.24, "B2GP-PLYP-D3(BJ)": 3.33, "CCSD(T)": 3.56}], "agreement": {"margin": 0.05, "all methods": {"on_each_member's_sign": {"agree": 4, "disagree": 0}, "on_each_pair's_order": {"agree": 4, "disagree": 0, "too_close_to_tell": 2}}, "PBE0-D3(BJ) against ωB97M-V": {"on_each_member's_sign": {"agree": 4, "disagree": 0}, "on_each_pair's_order": {"agree": 5, "disagree": 0, "too_close_to_tell": 1}, "mean_difference": -0.128, "mean_absolute_difference_as_percent_of_the_mean_size": 6.0, "mean_absolute_difference_in_changes_between_members_as_percent_of_their_mean_size": 20.7}, "r²SCAN-D4 against ωB97M-V": {"on_each_member's_sign": {"agree": 4, "disagree": 0}, "on_each_pair's_order": {"agree": 4, "disagree": 0, "too_close_to_tell": 2}, "mean_difference": -0.243, "mean_absolute_difference_as_percent_of_the_mean_size": 9.6, "mean_absolute_difference_in_changes_between_members_as_percent_of_their_mean_size": 29.2}, "B2GP-PLYP-D3(BJ) against ωB97M-V": {"on_each_member's_sign": {"agree": 4, "disagree": 0}, "on_each_pair's_order": {"agree": 5, "disagree": 0, "too_close_to_tell": 1}, "mean_difference": -0.2, "mean_absolute_difference_as_percent_of_the_mean_size": 7.9, "mean_absolute_difference_in_changes_between_members_as_percent_of_their_mean_size": 20.2}, "CCSD(T) against ωB97M-V": {"on_each_member's_sign": {"agree": 4, "disagree": 0}, "on_each_pair's_order": {"agree": 5, "disagree": 0, "too_close_to_tell": 1}, "mean_difference": -0.03, "mean_absolute_difference_as_percent_of_the_mean_size": 3.0, "mean_absolute_difference_in_changes_between_members_as_percent_of_their_mean_size": 13.6}}}, {"quantity": "the peak of the total cross section for ionisation by electrons, in Å²", "methods_and_checks": ["The binary-encounter-Bethe (BEB) model, on PySCF's Hartree–Fock orbitals with its threshold moved to DFT's ionisation energy, or on G₀W₀'s levels from ωB97X-D3(BJ). Both have core potentials beyond Ne. On 1 measured peak cross section of a transition metal's compound, BEB on Hartree–Fock's levels is off by 0.30 Å² (2.0%), but that is too few to judge."], "members": [{"member": "WBr2", "BEB on Hartree–Fock's levels": 13.0, "BEB on G₀W₀'s levels": 14.8}, {"member": "WClBr2", "BEB on Hartree–Fock's levels": 15.0, "BEB on G₀W₀'s levels": 17.4}, {"member": "WCl2Br2", "BEB on Hartree–Fock's levels": 17.7, "BEB on G₀W₀'s levels": 20.4}, {"member": "WCl3Br2", "BEB on Hartree–Fock's levels": 20.2, "BEB on G₀W₀'s levels": 23.8}], "agreement": {"BEB on G₀W₀'s levels against BEB on Hartree–Fock's levels": {"on_each_member's_sign": {"agree": 4, "disagree": 0}, "on_each_pair's_order": {"agree": 6, "disagree": 0}, "mean_difference": 2.62, "mean_absolute_difference_as_percent_of_the_mean_size": 15.9, "mean_absolute_difference_in_changes_between_members_as_percent_of_their_mean_size": 23.5}}}, {"quantity": "the mean static electronic polarisability, in Å³", "methods_and_checks": ["ωB97M-V without its VV10 term, in PySCF, with all electrons in x2c-TZVPPall and diffuse functions. The polarisability is the electronic part alone, from the dipole in small static fields. The check that follows covers only the members that are marked as within it. On 16 measured polarisabilities (of hydrides, halides, three metallocenes and OsO4), ωB97M-V is off by a mean of 0.31 Å³ (3.6%), which passes the limit of 6% that was set beforehand, as do its trends."], "members": [{"member": "WBr2", "ωB97M-V": 13.3}, {"member": "WClBr2", "ωB97M-V": 14.7}, {"member": "WCl2Br2", "ωB97M-V": 17.7}, {"member": "WCl3Br2", "ωB97M-V": 20.5}]}]}